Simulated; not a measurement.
{"subject": "Segregation of In to the coincidence interface of Cu(111) with Ru(0001)", "series": ["Guests at the coincidence interface of Cu(111) with Ru(0001), in which the guest changes", "In at the interfaces of Cu (fcc), in which the other material or the faces that meet changes"], "method": "Plane-wave PAW r²SCAN, at a cutoff of 450 eV, with no spin–orbit coupling, zero-point energy or entropy. The periodic cell has 139 sites and one guest for every 0.72 nm² of the interface, 9.1 Å from its images. Its size is fixed, and its second interface, whose atoms are held, is 14.7 Å away across the Cu. The learned potential PET-MAD proposed forms at the interface from 25 starts. r²SCAN relaxed 7 of those forms, mostly the likeliest to be lowest. The perfect crystal, in a cell of 108 sites, was searched likewise. The starts had the guest both on sites and in holes, and an atom that it replaces goes to the perfect crystal. A guest beside a vacancy wasn't tried, and a large one may lie lower there. Nor was it tried on the sites of the Ru or inside that, where it may lie lower. Relaxations ran to 0.015 eV/Å, looser than the program's default, on 6 k-points with a Gaussian smearing of 0.25 eV. Each energy is a single point on 35 k-points, at a smearing of 0.15 eV, with a search for lower electronic states, extrapolated to no smearing. In those the program solves a few k-points and interpolates to the rest, which isn't its default, and the search's trials take a coarser mesh. The other cells' meshes are about as dense. The other methods are such single points on r²SCAN's lowest structures, scaled to their own volume of Cu: PBEsol (360 eV, lengths × 0.9964) and RPBE (360 eV, lengths × 1.0269). Neighbours are an element's atoms up to 1.25 times as far as its nearest. A segregation energy is a form's energy less that of the guest's lowest form in the perfect crystal, so a negative one means that the interface binds it. Whether the guest would dissolve or precipitate isn't tested.", "known_errors": "In our tests on 6 cases at interfaces, twice the area moved the lowest segregation energy by 0.04 eV on average (8% of the mean size, and at most 0.11 eV), and the change in the work of separation by 0.07 eV on average (8% of the mean size, and at most 0.18 eV). Harder searches on other potentials found a form over 0.05 eV lower, in the bulk or at the interface, in none of 20 random cases, and on the faces in 4 of 20. None of those tests had a compound wire or SiO2. ", "lab_check": "Too few measurements could be compared to pass or fail our segregation energies at interfaces. Against the only one, a loosely measured enthalpy at Al's interface with Al₂O₃, r²SCAN bound the guest too weakly, by 57% of the measured size.", "clean_interface": {"method": "r²SCAN", "surface_cells_of_wire_and_partner": [13, 12], "angle_between_their_shortest_lattice_vectors_deg": 16.1, "wire_strain_percent": 0, "partner_principal_strains_percent": [-2.7, -2.7], "wire_thickness_A": 14.7, "partner_thickness_A": 8.7, "wire_atoms_in_a_full_layer": 13, "wire_atoms_added_at_the_interface": 0, "wires_outer_layers": [{"atoms": 13, "spacing_from_the_partners_first_layer_A": 2.29}], "pairs_across_the_interface": {"Cu-Ru": {"shortest_A": 2.47, "within_3.34_A": {"pairs_per_nm2": 58.4, "mean_A": 2.85}}}, "work_of_separation_J_m2": 3.27, "work_of_parting_one_layer_within_the_wire_J_m2": 3.22, "found_by": "learned potentials' searches over translations and the number of the wire's atoms, with the lowest forms relaxed in r²SCAN. The orientation and termination were chosen, and the interface was kept sharp."}, "in_the_perfect_crystal": [{"form": "in place of Cu", "r²SCAN": {"site_without_the_guest": {"neighbours": "12 Cu at a mean 2.53 Å", "Voronoi_volume_A3": 11.4}, "guest_to_neighbours_A": {"Cu": [2.61, 2.62, 2.62, 2.62, 2.62, 2.62, 2.62, 2.62, 2.62, 2.62, 2.62, 2.62]}, "guest_Voronoi_volume_A3": 12.6, "largest_move_of_the_host_A": 0.09, "guest_Bader_charge_e": 0.42}}], "at_the_interface": [{"form": "in place of Cu, 1.1 Å from the plane", "such_places_per_nm2": 4.17, "r²SCAN": {"site_without_the_guest": {"neighbours": "9 Cu at a mean 2.54 Å and 3 Ru at a mean 2.73 Å", "Voronoi_volume_A3": 12.2}, "guest_to_neighbours_A": {"Cu": [2.51, 2.6, 2.61, 2.62, 2.63, 2.64, 2.65, 2.66, 2.67], "Ru": [2.67, 2.81, 2.91]}, "guest_Voronoi_volume_A3": 13.3, "largest_move_of_the_host_A": 0.15, "guest_Bader_charge_e": 0.45, "segregation_energy_eV": -0.28}}, {"form": "in place of Cu, 1.1 Å from the plane", "such_places_per_nm2": 4.17, "r²SCAN": {"site_without_the_guest": {"neighbours": "9 Cu at a mean 2.54 Å and 3 Ru at a mean 2.81 Å", "Voronoi_volume_A3": 12.2}, "guest_to_neighbours_A": {"Cu": [2.52, 2.53, 2.59, 2.6, 2.64, 2.64, 2.65, 2.69, 2.7], "Ru": [2.65, 2.75, 3.22, 3.26]}, "guest_Voronoi_volume_A3": 13.3, "largest_move_of_the_host_A": 0.18, "guest_Bader_charge_e": 0.45, "segregation_energy_eV": -0.23}}, {"form": "in place of Cu, 1.1 Å from the plane", "such_places_per_nm2": 4.17, "r²SCAN": {"site_without_the_guest": {"neighbours": "9 Cu at a mean 2.53 Å and 3 Ru at a mean 2.80 Å", "Voronoi_volume_A3": 12.2}, "guest_to_neighbours_A": {"Cu": [2.54, 2.55, 2.57, 2.59, 2.61, 2.66, 2.67, 2.68, 2.71], "Ru": [2.6, 2.87, 3.11]}, "guest_Voronoi_volume_A3": 13.4, "largest_move_of_the_host_A": 0.14, "guest_Bader_charge_e": 0.45, "segregation_energy_eV": -0.22}}, {"form": "in place of Cu, 1.1 Å from the plane", "such_places_per_nm2": 1.39, "r²SCAN": {"site_without_the_guest": {"neighbours": "9 Cu at a mean 2.54 Å and 3 Ru at a mean 2.68 Å", "Voronoi_volume_A3": 12.0}, "guest_to_neighbours_A": {"Cu": [2.56, 2.57, 2.57, 2.63, 2.63, 2.63, 2.65, 2.66, 2.66], "Ru": [2.75, 2.76, 2.77]}, "guest_Voronoi_volume_A3": 13.2, "largest_move_of_the_host_A": 0.14, "guest_Bader_charge_e": 0.43, "segregation_energy_eV": -0.21}}, {"form": "in place of Cu, 1.2 Å from the plane (the roomiest site)", "such_places_per_nm2": 4.17, "r²SCAN": {"site_without_the_guest": {"neighbours": "9 Cu at a mean 2.52 Å and 1 Ru at a mean 2.47 Å", "Voronoi_volume_A3": 12.2}, "guest_to_neighbours_A": {"Cu": [2.53, 2.55, 2.59, 2.61, 2.62, 2.62, 2.67, 2.68, 2.7], "Ru": [2.57, 3.08, 3.14]}, "guest_Voronoi_volume_A3": 13.5, "largest_move_of_the_host_A": 0.25, "guest_Bader_charge_e": 0.46, "segregation_energy_eV": -0.18}}, {"form": "in place of Cu, 3.2 Å from the plane", "such_places_per_nm2": 4.17, "r²SCAN": {"site_without_the_guest": {"neighbours": "12 Cu at a mean 2.54 Å", "Voronoi_volume_A3": 11.5}, "guest_to_neighbours_A": {"Cu": [2.58, 2.6, 2.6, 2.6, 2.61, 2.62, 2.62, 2.64, 2.64, 2.64, 2.65, 2.65]}, "guest_Voronoi_volume_A3": 12.7, "largest_move_of_the_host_A": 0.12, "guest_Bader_charge_e": 0.43, "segregation_energy_eV": -0.06}}, {"form": "in place of Cu, 3.3 Å from the plane (the tightest site)", "such_places_per_nm2": 1.39, "r²SCAN": {"site_without_the_guest": {"neighbours": "12 Cu at a mean 2.52 Å", "Voronoi_volume_A3": 11.3}, "guest_to_neighbours_A": {"Cu": [2.59, 2.59, 2.6, 2.6, 2.6, 2.6, 2.6, 2.61, 2.61, 2.63, 2.63, 2.63]}, "guest_Voronoi_volume_A3": 12.5, "largest_move_of_the_host_A": 0.13, "guest_Bader_charge_e": 0.42, "segregation_energy_eV": 0.08}}], "lowest_form": {"segregation_energy_eV": {"r²SCAN": -0.28, "PBEsol": -0.26, "RPBE": -0.34}, "agreement": "The methods agree on the sign. In r²SCAN, PBEsol and RPBE the interface binds the guest. They span 0.08 eV, or 24% of the largest."}, "cohesion": {"method": "The cell is parted between its two materials by 13 Å of vacuum, with a dipole correction, and relaxed. The change in the work of separation is the guest's energy on the faces less that in its lowest form at the interface (Rice and Wang's measure), so a positive one strengthens it and a negative one embrittles it. This is ideal brittle parting, with no plasticity, and it matters only as far as the guest gathers there. r²SCAN relaxed 3 of the potential's forms on the faces. The two materials stay joined at the cell's second interface.", "lab_check": "This sort missed its lab check, of the sign of a guest's effect on adhesion. With the guest in the lowest form that counted on either face, r²SCAN (in some cases r²SCAN+rVV10) had the right sign in 12 of 13 cases where it lowers a measured adhesion, and in 6 of 11 where it raises one (3 of 11 before we found values on oxides' faces unsound, and stopped counting them). With the guest kept on the wire's face those were 9 of 13 and 9 of 11. Most of the measurements are loose, and a bare face can be far more reactive than a real one.", "doubts": ["Some of these results are doubtful; see the notes after them."], "with_the_guest_on_the_face_of_the_wire": {"form": "in place of Cu, 0.7 Å beyond the outermost plane of the face of Cu", "r²SCAN": {"site_without_the_guest": {"neighbours": "9 Cu at a mean 2.52 Å"}, "guest_off_that_site_A": 0.67, "guest_to_neighbours_A": {"Cu": [2.65, 2.65, 2.65, 2.65, 2.65, 2.65, 3.06, 3.07, 3.07]}, "largest_move_of_the_host_A": 0.07, "guest_Bader_charge_e": 0.33, "change_in_work_function_eV": -0.1, "segregation_energy_eV": -1.23}, "change_in_work_of_separation_eV_per_guest": {"r²SCAN": -0.96, "PBEsol": -0.94, "RPBE": -0.67}, "at_this_coverage": {"r²SCAN": {"J_m2": -0.21, "percent_of_the_clean_work": -6.5}}, "agreement": "The methods agree on the sign. In r²SCAN, PBEsol and RPBE it lowers the work of separation of the interface. They span 0.29 eV, or 30% of the largest."}, "with_the_guest_on_the_face_of_the_other_material": {"form": "added, 2.3 Å beyond the outermost plane of the face of Ru", "r²SCAN": {"guest_to_neighbours_A": {"Ru": [2.8, 2.8, 2.81]}, "largest_move_of_the_host_A": 0.04, "guest_Bader_charge_e": 0.38, "change_in_work_function_eV": -0.45, "segregation_energy_eV": -1.06}, "change_in_work_of_separation_eV_per_guest": {"r²SCAN": -0.78, "PBEsol": -0.75, "RPBE": -0.76}, "at_this_coverage": {"r²SCAN": {"J_m2": -0.17, "percent_of_the_clean_work": -5.3}}, "agreement": "The methods agree on the sign. In r²SCAN, PBEsol and RPBE it lowers the work of this parting, which isn't the easiest. They span 0.03 eV, or 4% of the largest."}, "notes_on_the_results": {"doubts": ["The clean Cu parts more easily within itself, so this isn't where the joint would break, and its own atoms may also gain by staying on the other face."]}}, "structure": {"about": "The lowest form at the interface, relaxed in r²SCAN, in Å, from the guest outwards. The interface is normal to z.", "cell": [[8.849, 2.189, 0.0], [-6.32, 6.568, 0.0], [0.0, 0.0, 23.36]], "atoms": "In 0.00 0.00 0.00; Cu 1.15 -2.24 -0.01; Cu 1.36 2.21 -0.13; Cu -1.37 2.22 0.00; Cu -0.07 -1.47 -2.16; Cu -2.63 0.13 0.01; Cu 1.26 0.77 -2.19; Cu -1.33 0.80 -2.15; Cu -1.40 -2.26 0.02; Ru -0.99 0.83 2.33; Cu 2.67 0.08 0.01; Ru 1.58 0.08 2.32; Ru -0.29 -1.76 2.30; Cu 2.47 -1.42 -2.05; Cu -2.58 -1.39 -2.08; Cu -0.05 2.95 -2.11; Ru 0.92 2.67 2.29; Ru -2.84 -1.06 2.28; Ru 2.25 -2.50 2.28; Cu 3.73 -2.13 0.05; Cu 1.20 -3.61 -2.14; Ru -1.57 3.38 2.28; Cu 3.76 0.79 -2.11; Cu 1.20 -0.70 -4.18; Ru -3.46 1.50 2.28; Cu -1.37 -3.62 -2.13; Ru 0.10 -0.29 4.42; Cu -1.33 -0.68 -4.18; Cu -3.82 0.82 -2.14; Cu -0.05 1.51 -4.19; Cu 2.49 2.97 -2.20; Cu -2.58 3.00 -2.08; Ru 3.46 1.86 2.29; Cu -3.90 2.33 -0.04; Ru 4.09 -0.67 2.27; Ru -0.52 2.27 4.41; Cu -5.04 0.16 -0.13; Ru 2.00 1.54 4.38; Ru -2.42 0.43 4.43; Cu 5.07 0.07 0.01; Cu -0.08 -2.89 -4.19; Cu 2.48 1.51 -4.21; Cu -2.58 1.54 -4.18; Ru -1.79 -2.11 4.42; Ru 2.63 -1.03 4.41; Ru 0.74 -2.85 4.40; Cu 4.99 -1.40 -2.05; Cu 3.72 -0.68 -4.14; Cu 2.47 -2.86 -4.16; Cu -2.61 -2.85 -4.15; Cu -3.85 -0.66 -4.17; Cu 1.19 3.70 -4.20; Cu -1.32 3.72 -4.15; Ru -3.05 2.99 4.40; Ru 1.38 4.10 4.37; Cu -0.07 0.06 -6.23; Ru 4.53 0.80 4.39; Cu 6.21 -2.29 -0.01; Ru -0.94 0.81 6.57; Cu 1.19 -2.14 -6.23; Cu 2.45 0.05 -6.24; Ru -4.94 1.16 4.37; Cu -1.35 -2.13 -6.22; Cu -2.60 0.07 -6.22; Ru 1.59 0.07 6.56; Cu 1.19 2.25 -6.25; Cu -1.33 2.26 -6.23; Ru -5.96 2.27 2.28; Cu -5.11 1.52 -4.21; Ru -0.32 -1.76 6.57; Cu -6.47 2.21 -0.15; Ru 5.17 -1.75 4.40; Ru 0.96 2.63 6.54; Ru 6.66 -1.36 2.28; Ru -2.85 -1.01 6.57; Ru 2.21 -2.49 6.56; Ru -1.57 3.36 6.56; Cu 3.72 -2.13 -6.22; Ru -3.48 1.54 6.56; Ru 3.47 1.91 6.53; Cu -3.86 2.25 -6.24; Ru 4.11 -0.65 6.55; Cu 4.97 0.06 -6.22; Cu -5.13 0.06 -6.25; Cu -0.08 -1.40 -8.27; Cu 1.17 0.80 -8.29; Cu -1.35 0.81 -8.27; Ru 0.13 -0.33 8.66; Cu 2.44 -1.41 -8.30; Cu -2.63 -1.40 -8.26; Cu -0.08 3.01 -8.29; Ru -0.49 2.25 8.66; Ru -2.40 0.48 8.66; Ru 2.03 1.52 8.66; Cu 6.24 -2.12 -6.23; Ru -1.84 -2.11 8.66; Cu 3.69 0.78 -8.29; Cu 1.20 -3.60 -8.30; Cu -1.34 -3.58 -8.29; Ru 2.63 -1.05 8.68; Ru 0.71 -2.87 8.66; Ru -6.00 2.26 6.53; Cu 2.44 2.98 -8.31; Cu -3.88 0.79 -8.29; Cu -2.60 2.99 -8.30; Cu -6.39 2.24 -6.25; Ru 6.64 -1.39 6.55; Ru 1.34 4.08 8.66; Ru -3.03 3.01 8.68; Cu 4.96 -1.39 -8.29; Ru 4.52 0.84 8.66; Ru -4.95 1.20 8.66; Ru 5.14 -1.74 8.68; Cu -1.36 -0.66 -10.27; Cu 1.16 -0.64 -10.33; Cu -0.11 1.58 -10.32; Cu -0.04 -2.86 -10.32; Cu 2.40 1.54 -10.36; Cu -2.64 1.52 -10.33; Cu 3.68 -0.67 -10.38; Cu -2.61 -2.85 -10.33; Cu 2.45 -2.86 -10.38; Cu -0.18 0.19 11.05; Cu -3.92 -0.70 -10.32; Cu 1.19 3.74 -10.36; Cu 2.40 0.14 10.93; Cu 1.22 -1.99 10.96; Cu 1.10 2.32 10.91; Cu -1.50 2.26 10.96; Cu -1.23 -2.10 11.05; Cu -2.69 -0.05 11.05; Cu -5.15 1.50 -10.36; Cu 3.69 -2.11 10.90; Cu -3.94 2.21 10.93; Cu 4.96 -2.82 -10.38; Cu 5.03 -0.04 10.96; Cu -5.18 0.00 10.91; Cu 6.28 -2.13 10.93; Cu -6.35 2.29 10.91"}, "run_times": ["relaxations with the learned potential PET-MAD, which propose the guest's sites, 3 runs (108 to 139 atoms): 112 to 276 s each on 16 vCPUs (AMD EPYC, Intel Xeon).", "r²SCAN relaxation, 14 runs (108 to 139 atoms): 95 to 490 s each on 8 vCPUs (AMD EPYC, Intel Xeon).", "r²SCAN single point, with a search for lower electronic states, in the DFT code, 12 runs (108 to 140 atoms): 354 to 2,117 s each on 16 vCPUs (AMD EPYC, Intel Xeon).", "PBEsol stresses of the perfect crystal, for its lattice, in the DFT code (1 atoms): 4 s on 16 vCPUs (AMD EPYC).", "PBEsol single point, with a search for lower electronic states, in the DFT code, 2 runs (108 atoms): 319 to 676 s each on 8 vCPUs (AMD EPYC, Intel Xeon).", "RPBE stresses of the perfect crystal, for its lattice, in the DFT code (1 atoms): 5 s on 16 vCPUs (AMD EPYC).", "RPBE single point, with a search for lower electronic states, in the DFT code, 2 runs (108 atoms): 466 to 721 s each on 8 vCPUs (AMD EPYC, Intel Xeon).", "PBEsol single point, with a search for lower electronic states, in the DFT code, 3 runs (139 to 140 atoms): 736 to 991 s each on 16 vCPUs (AMD EPYC, AMD EPYC 9755, Intel Xeon).", "PBEsol single point, with a search for lower electronic states, in the DFT code (139 atoms): 26 s on one H100.", "RPBE single point, with a search for lower electronic states, in the DFT code, 3 runs (139 to 140 atoms): 736 to 1,147 s each on 16 vCPUs (AMD EPYC, Intel Xeon).", "RPBE single point, with a search for lower electronic states, in the DFT code, 2 runs (139 atoms): 28 to 43 s each on one H200.", "r²SCAN relaxation, 4 runs (139 to 140 atoms): 220 to 441 s each on 16 vCPUs (AMD EPYC, Intel Xeon).", "r²SCAN single point, with a search for lower electronic states, in the DFT code (139 atoms): 81 s on one H100.", "PBEsol single point, with a search for lower electronic states, in the DFT code (139 atoms): 40 s on one H200."]}